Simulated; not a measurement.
{"formula": "ZnAl2S4", "space_group": "Fd-3m", "property": "point defect", "of": {"defect": "S vacancy"}, "method": {"name": "HSE06 supercell at one k-point, with the atoms held where r²SCAN left them after a search in PBEsol, and corrected for its size", "program": "VASP 6.6.1, with our DFT code for the band gap and the permittivities, and pydefect 0.10.1 for the correction", "known_error": "Seven anion vacancies' levels were 0.5 eV from measured ones on average."}, "notes": ["Charges from +2 to 0 were calculated, in a supercell of 56 atoms whose images lie 10.0 Å apart. There, at one mean-value k-point, away from Γ, VASP relaxed eight defect structures with PBEsol, and then, with r²SCAN, the best at each charge that the defect held. A relaxation stops, often at its first step in the second functional, once it is predicted to gain under 4 meV more in the first or 8 meV in the second, and that gain is counted. One that runs out of steps may have up to 50 meV left. The size correction (after Kumagai and Oba) uses a static permittivity of 10.6.", "Only the nearest neighbours are listed, so longer bonds may be left out.", "The remaining notes are on the crystal's structure and ground state.", "The gap in r²SCAN is typically 20 to 30% too narrow, by our tests."], "caution": "Some of these results are doubtful; see the notes after them.", "structure": {"origin_choice": 2, "cell": {"a": 10.017}, "sites": [["Zn", "8a", 0.125, 0.125, 0.125], ["Al", "16d", 0.5, 0.5, 0.5], ["S", "32e", 0.2593, 0.2593, 0.2593]], "relaxed_in": "r²SCAN", "starting_structure": "a measured one from the Crystallography Open Database"}, "values": {"host_band_gap_eV": 3.43, "stable_charges": [2, 0], "further_charges_may_be_stable": true, "transition_levels": [{"charges": "+2/0", "above_valence_band_eV": 2.13, "below_conduction_band_eV": 1.3}]}, "ground_state": {"method": "r²SCAN", "program": "our DFT code", "energy_above_hull_meV_per_atom": 0, "magnetic_order": "none"}, "notes_on_the_results": {"notes": ["VASP then ran HSE06 on three of the defect's structures and on the perfect cell, with the atoms held. Those are the states that were stable in r²SCAN or might become so, and the hybrid hasn't tested any other charge. The valence-band top is the perfect cell's highest level, moved by r²SCAN's step from its k-point to the true top, and the gap of 3.4 eV is HSE06's by our DFT code.", "As the Fermi level rises through the gap, the defect's charge goes from +2 to 0. (+2/0) lies 2.13 eV above the valence-band top and 1.30 eV below the conduction-band bottom. It takes more than one electron at once (negative U), and there the charge +1 lies 0.22 eV higher. No negative state was found to be stable in the gap.", "Counting from the valence-band top, the study from r²SCAN's energies, in the same gap, has (+2/0) at 2.16 eV.", "At a charge of +2, its nearest Zn (at first 2.33 Å away) moves about 0.65 Å outwards, and its 3 nearest Al (at first 2.41 Å away) move about 0.3 Å outwards. At a charge of 0, one Zn atom nearby moves 1.1 Å towards the site, and then has 3 S at 2.79 to 2.91 Å and 3 Al at 3.28 to 3.39 Å.", "No run was made at a negative charge, since the search stops where PBEsol shows no level of the defect's own for more electrons, so such a state isn't ruled out.", "HSE06 often makes so wide a gap too narrow, by a few tenths of an eV or, in the widest, by over 2 eV, so levels may lie further from one edge or both than is given, and one just inside the true gap may be missed."]}, "run_times": {"this_property": ["Our DFT code, r²SCAN single point (14 atoms, 4×4×4 k-mesh): 5 s on 4 vCPUs (Intel Xeon).", "Our DFT code, HSE06 single point with band energies (14 atoms, 4×4×4 k-mesh, bands at 1 k-point): 45 s on 16 vCPUs (Intel Xeon).", "Our DFT code, r²SCAN single point with band energies (14 atoms, 4×4×4 k-mesh, bands at 4 k-points): 5 s on 4 vCPUs (Intel Xeon).", "Our DFT code, r²SCAN DFPT Γ-point phonons, permittivity and Born charges with their ground state (14 atoms, 4×4×4 k-mesh, further k-points of its own for the field's response): 23 s on 16 vCPUs (Intel Xeon).", "pydefect, finite-size charge corrections, 9 runs: 2 to 3 s each on 4 vCPUs, summing to 21 s.", "Its runs, timed or not, include those on the perfect crystal, and the semilocal search for the defect's structures."]}}